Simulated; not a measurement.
{"material": "amorphous B₆₁C₃₃H₆ at 1.824 g/cm³", "family": "covalent amorphous films", "design": {"base": "B", "second": "H", "second_percent": 6, "third": "C", "third_percent": 33, "fourth": null, "fourth_percent": 0, "packing": 68}, "nominal_atomic_percent": {"B": 61.0, "C": 33.0, "H": 6.0}, "method": "One cell of this glass, which learned potentials quenched from the melt and DFT then relaxed. One cell's values scatter about the glass's. Springs hindered gas molecules from forming while it was hot, and where there is Si they also hinder any O from bonding to C or H. The density is an input. So fast a quench leaves far more dangling bonds than a real film has, and the composition may really crystallise or unmix. VASP then calculated the cells in r²SCAN+rVV10 at one k-point, without spin. A cell counts as relaxed if no force is over 0.15 eV/Å. A learned potential proposes how the ions follow a strain or a field, and directions in which it slides are pinned. That can leave one cell's modulus a fifth too high. The moduli are Voigt's averages, an upper bound. Neighbours are counted within 0.4 Å of the sum of their covalent radii but not across four-membered rings, and their means are over the atoms other than hydrogen. The mean bond length averages each kind of bond's median, and leaves out bonds to hydrogen. The formation energy is from the elements' crystals and molecules, whose runs had their own cutoff and k-meshes, with no correction. The electrons' responses are plain r²SCAN's. The spectrum is of independent electrons on a finer mesh, with the empty bands raised by HSE06's shift. The index is at 633 nm, from ε∞ in a finite field, with that spectrum's dispersion. A defect's absorption can pull a cell's index below √ε∞.", "check_against_measurements": {"summary": "Against measurements on deposited films, at their measured densities, this method's mean error, and its root-mean-square error in a change, were: Young's modulus 15% high and 31% (9 cases, and 4 with no value); index 31% high and 76% (10 cases, and 7 with no value); dielectric constant κ 4% low and 23% (13 cases, and 1 with no value). Over amorphous materials of all sorts, they were 1% high and 2% for 50 bond lengths, and 1% high and 13% for 53 coordination numbers. The index did no better than predicting no change. No formation energy or thermal conductivity was compared.", "properties": {"Young's modulus": {"bar": "missed, with an error in a change of 31%, against a bar of 22% and 143% for predicting no change", "least_change_taken_as_resolved": "37%"}, "dielectric constant κ": {"bar": "missed, with an error in a change of 23%, against a bar of 15% and 40% for predicting no change", "least_change_taken_as_resolved": "27%"}, "mean bond length": {"bar": "missed, with an error in a change of 2.7% among films, against a bar of 2% and 22% for predicting no change", "least_change_taken_as_resolved": "4%"}, "mean coordination number": {"bar": "missed, with an error in a change of 13% (15% among films), against a bar of 10% and 69% for predicting no change", "least_change_taken_as_resolved": "17%"}}, "failed": {"refractive index": "an error in a change of 76%, against a bar of 3.5% and 18% for predicting no change"}}, "atoms_in_the_cell": {"B": 62, "C": 34, "H": 6}, "density_g_per_cm3": 1.824, "mean_coordination": 3.917, "mean_bond_length_angstrom": 1.651, "formation_energy_ev_per_atom": 0.368, "pressure_gpa": -2.632, "hse06_gap_between_levels_at_gamma_ev": 1.005, "failures": ["It gave no elastic constants. The learned potential, which proposes the ions' moves, kept sliding into other minima.", "It gave no response to a field. Its ε∞ was very uneven or far too large, as a level in the gap can make it, and is left out."], "structure_from_the_learned_potential": {"cubic_cell_side_angstrom": 9.958, "positions_angstrom": {"B": [[4.277, 6.501, 4.105], [9.716, 1.488, 0.589], [0.629, 8.747, 7.34], [7.158, 2.084, 0.751], [6.137, 6.374, 4.476], [2.261, 9.285, 3.452], [3.997, 9.031, 1.975], [8.579, 6.176, 4.229], [5.396, 0.656, 0.364], [1.597, 9.892, 1.859], [5.829, 2.612, 5.057], [8.549, 9.24, 6.116], [7.837, 9.831, 9.487], [5.344, 8.732, 9.25], [2.097, 9.383, 6.245], [5.572, 1.941, 8.188], [0.13, 8.719, 8.858], [4.177, 1.834, 6.998], [6.027, 4.789, 6.669], [3.924, 8.314, 8.407], [2.087, 2.114, 5.107], [4.874, 6.801, 1.833], [9.811, 1.469, 3.074], [2.447, 0.85, 8.724], [6.515, 8.464, 1.506], [2.493, 1.222, 6.638], [3.295, 2.627, 0.636], [0.176, 8.191, 4.788], [3.726, 4.702, 2.441], [4.759, 5.67, 5.482], [4.957, 7.063, 8.884], [2.977, 7.242, 1.547], [6.196, 5.965, 9.628], [9.173, 6.626, 6.606], [1.246, 0.352, 7.607], [4.309, 7.358, 5.659], [7.277, 2.279, 2.593], [3.641, 9.653, 9.405], [7.271, 0.048, 7.664], [6.272, 6.191, 7.956], [8.221, 1.637, 5.043], [8.254, 1.33, 8.289], [3.629, 7.419, 9.88], [6.926, 4.132, 4.189], [9.525, 0.781, 7.236], [3.812, 0.117, 6.306], [3.578, 8.432, 6.686], [6.809, 9.075, 6.407], [6.309, 7.955, 5.338], [5.046, 9.063, 5.789], [4.953, 3.409, 2.715], [8.573, 5.825, 8.019], [9.402, 9.104, 1.494], [2.282, 1.05, 3.076], [5.305, 7.892, 4.003], [0.594, 0.454, 4.886], [8.496, 4.393, 6.267], [3.14, 2.428, 2.351], [5.902, 6.639, 6.335], [8.134, 7.432, 0.101], [2.78, 1.128, 1.305], [6.994, 6.008, 2.137]], "C": [[6.412, 9.412, 0.224], [5.805, 5.557, 1.147], [8.903, 4.305, 7.778], [4.744, 3.129, 0.55], [0.097, 0.497, 1.783], [1.435, 9.086, 4.764], [9.242, 5.513, 5.478], [3.331, 2.972, 4.751], [5.297, 8.292, 2.45], [7.055, 2.213, 5.973], [2.421, 8.547, 2.14], [3.63, 6.21, 2.671], [7.568, 6.392, 9.01], [4.542, 4.365, 6.394], [4.397, 2.961, 5.76], [4.038, 0.244, 0.947], [8.311, 1.444, 9.872], [8.422, 1.898, 3.526], [9.591, 8.061, 6.29], [9.232, 0.658, 5.699], [5.74, 2.21, 9.871], [9.2, 7.519, 3.685], [1.129, 1.67, 3.996], [0.841, 2.549, 0.094], [8.825, 7.961, 2.431], [7.266, 5.553, 3.618], [7.101, 3.857, 5.793], [4.898, 4.329, 1.349], [6.925, 1.689, 7.406], [2.201, 1.927, 9.826], [3.515, 3.45, 3.383], [7.733, 7.309, 1.617], [6.123, 2.939, 3.511], [9.101, 8.701, 9.917]], "H": [[0.886, 3.342, 0.86], [0.494, 3.015, 9.138], [0.032, 4.185, 7.84], [3.781, 4.581, 7.145], [8.391, 3.602, 8.418], [0.376, 5.379, 5.369]]}}, "structure_relaxed_by_dft": {"cubic_cell_side_angstrom": 9.958, "positions_angstrom": {"B": [[4.215, 6.445, 4.134], [9.789, 1.471, 0.422], [0.787, 8.687, 7.402], [7.234, 2.116, 0.744], [6.054, 6.401, 4.537], [2.192, 8.781, 3.641], [4.084, 9.14, 1.928], [8.534, 6.214, 4.322], [5.451, 0.74, 0.378], [1.694, 0.107, 1.761], [5.847, 2.464, 5.015], [8.64, 9.266, 6.123], [7.868, 9.865, 9.482], [5.321, 8.77, 9.294], [2.063, 9.272, 6.335], [5.592, 1.884, 8.244], [0.113, 8.563, 8.863], [4.136, 1.66, 6.962], [5.993, 4.669, 6.411], [3.88, 8.37, 8.454], [2.147, 2.0, 5.096], [4.925, 6.759, 2.013], [9.794, 1.333, 3.005], [2.959, 1.238, 8.461], [6.539, 8.481, 1.493], [2.489, 1.168, 6.661], [3.307, 2.967, 0.513], [0.116, 8.154, 4.855], [3.664, 4.639, 2.268], [4.605, 5.557, 5.501], [4.898, 7.12, 9.127], [2.998, 7.323, 1.637], [6.138, 6.098, 9.81], [9.19, 6.669, 6.749], [1.191, 0.43, 7.407], [4.223, 7.135, 6.006], [7.336, 2.267, 2.591], [3.723, 9.795, 9.354], [7.221, 0.015, 7.679], [6.234, 6.656, 8.13], [8.266, 1.596, 5.057], [8.23, 1.279, 8.271], [3.531, 7.537, 9.936], [6.933, 4.133, 4.235], [9.563, 0.906, 7.276], [3.783, 0.015, 6.201], [3.478, 8.364, 6.801], [7.036, 8.941, 6.453], [6.115, 7.895, 5.567], [4.567, 8.781, 5.394], [5.003, 3.491, 2.782], [8.59, 5.836, 8.115], [9.411, 9.086, 1.47], [1.918, 1.654, 2.6], [5.222, 7.918, 3.999], [0.638, 0.374, 4.834], [8.473, 4.411, 6.354], [2.805, 2.972, 2.135], [5.82, 6.425, 6.448], [8.106, 7.371, 0.172], [2.834, 1.328, 1.139], [7.029, 6.037, 2.258]], "C": [[6.45, 9.465, 0.245], [5.885, 5.578, 1.308], [8.87, 4.326, 7.881], [4.82, 3.194, 0.502], [0.165, 0.488, 1.637], [1.443, 8.959, 4.859], [9.162, 5.564, 5.587], [3.368, 2.814, 4.706], [5.31, 8.291, 2.412], [7.057, 2.136, 5.948], [2.531, 8.749, 2.246], [3.559, 6.183, 2.65], [7.471, 6.431, 9.02], [4.56, 4.172, 6.397], [4.435, 2.786, 5.753], [4.083, 0.37, 0.955], [8.346, 1.442, 9.855], [8.459, 1.762, 3.515], [9.632, 8.07, 6.405], [9.348, 0.657, 5.722], [5.816, 2.287, 9.87], [9.165, 7.546, 3.751], [1.216, 1.522, 3.936], [0.869, 2.469, 9.736], [8.839, 7.992, 2.476], [7.223, 5.588, 3.737], [7.155, 3.786, 5.791], [5.0, 4.341, 1.387], [6.863, 1.584, 7.381], [2.345, 2.118, 9.648], [3.58, 3.353, 3.4], [7.748, 7.306, 1.69], [6.174, 2.915, 3.52], [9.071, 8.624, 9.908]], "H": [[0.728, 3.394, 0.371], [0.514, 2.725, 8.74], [0.013, 4.258, 7.873], [3.85, 4.389, 7.203], [8.418, 3.589, 8.536], [0.314, 5.522, 5.57]]}}, "run_times": ["melt and quenches on learned NEPs in LAMMPS, and an anneal on PET-MAD-S 1.6, 6 runs (101 to 105 atoms): 2,741 to 2,940 s each on 4 vCPUs (Intel Xeon).", "r²SCAN+rVV10 relaxation in VASP, 6 runs (101 to 105 atoms): 524 to 1,590 s each on 16 vCPUs (AMD EPYC, Intel Xeon).", "r²SCAN response to a field in VASP, 4 runs (101 to 105 atoms): 650 to 1,827 s each on 16 vCPUs (AMD EPYC, Intel Xeon).", "r²SCAN response to a field in VASP (again, by damped steps, as the Born charges had missed their sum rule), with no result: 8,344 s on 16 vCPUs (AMD EPYC).", "r²SCAN+rVV10 force constants in VASP, 2 runs (104 to 105 atoms): 619 to 751 s each on 16 vCPUs (AMD EPYC).", "r²SCAN+rVV10 elastic constants in VASP, 5 runs (101 to 105 atoms): 831 to 1,391 s each on 16 vCPUs (AMD EPYC).", "HSE06 levels in VASP, 4 runs (101 to 105 atoms): 54 to 104 s each on 16 vCPUs (AMD EPYC, Intel Xeon).", "r²SCAN optical spectrum in VASP, 4 runs (101 to 105 atoms): 202 to 369 s each on 16 vCPUs (AMD EPYC, Intel Xeon).", "r²SCAN response to a field in VASP (again, by damped steps, as the Born charges had missed their sum rule) (101 atoms): 5,114 s on 16 vCPUs (AMD EPYC).", "r²SCAN+rVV10 force constants in VASP, with no result, 2 runs: 373 to 518 s each on 16 vCPUs (AMD EPYC).", "r²SCAN+rVV10 elastic constants in VASP, with no result: 250 s on 16 vCPUs (Intel Xeon)."]}